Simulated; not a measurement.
{"formula": "Sc12In3Ga", "space_group": "P4/mmm", "property": "a calculation that gave no result", "of": {"calculation": "magnetocrystalline anisotropy", "settings": {"functional": "r2SCAN", "self-consistent": false}}, "method": {"name": "magnetocrystalline anisotropy, for the crystal as relaxed in r²SCAN", "program": "dft"}, "notes": ["The remaining notes are on the crystal's structure and ground state.", "r²SCAN can give a metal moments that are too large, or that the real one lacks, and can choose the wrong order."], "structure": {"cell": {"a": 4.493, "c": 17.961}, "sites": [["Sc", "1a", 0, 0, 0], ["Sc", "1b", 0, 0, 0.5], ["Sc", "2g", 0, 0, 0.2532], ["Sc", "4i", 0, 0.5, 0.1267], ["Sc", "4i", 0, 0.5, 0.3804], ["In", "1c", 0.5, 0.5, 0], ["In", "2h", 0.5, 0.5, 0.253], ["Ga", "1d", 0.5, 0.5, 0.5]], "relaxed_in": "r²SCAN", "starting_structure": "a calculated one from the Alexandria database"}, "ground_state": {"method": "r²SCAN", "program": "dft", "energy_above_hull_meV_per_atom": 29, "magnetic_order": "ferromagnetic"}, "notes_on_the_results": {"notes": ["The anisotropy is not settled, since the spins' response to spin–orbit coupling could not be solved."]}, "run_times": {"this_calculation": ["r²SCAN single point with force-theorem magnetic anisotropy, stopped by an error (16 atoms, 144 k-points, spin-polarised): 67 s on 16 vCPUs (AMD EPYC)."]}}